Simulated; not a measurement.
{"formula": "GaAlN2", "space_group": "I-42d", "property": "point defect", "of": {"defect": "C on N's site"}, "method": {"name": "HSE06 supercell at one k-point, with the atoms held where r²SCAN left them after a search in PBEsol, and corrected for its size, with a higher spin's energy counted from its closed shell's by a second code", "program": "VASP 6.6.1, with our DFT code for the band gap and the permittivities, our DFT code for the energy of a higher spin against its closed shell, and pydefect 0.10.1 for the correction", "known_error": "Only two deep acceptors' levels were checked, which were 0.06 and 0.13 eV deeper than measured. None of those checks against measurement had a state whose energy was counted from its closed shell's by a second code, as one is here."}, "notes": ["VASP then ran HSE06 on six of the defect's structures and on the perfect cell, with the atoms held. Those are the states that were stable in r²SCAN or might become so, and the hybrid hasn't tested any other charge. The valence-band top is the perfect cell's highest level, moved by r²SCAN's step from its k-point to the true top, and the gap of 4.2 eV is HSE06's by our DFT code.", "The remaining notes are on the crystal's structure and ground state.", "The gap in r²SCAN is typically 20 to 30% too narrow, by our tests."], "caution": "Some of these results are doubtful; see the notes after them.", "structure": {"cell": {"a": 4.432, "c": 8.871}, "sites": [["Ga", "4a", 0, 0, 0], ["Al", "4b", 0, 0, 0.5], ["N", "8d", 0.2626, 0.25, 0.125]], "relaxed_in": "r²SCAN", "starting_structure": "a calculated one from the Alexandria database"}, "values": {"host_band_gap_eV": 4.23, "stable_charges": null, "transition_levels": [{"charges": "+3/+1", "above_valence_band_eV": null, "below_conduction_band_eV": null}, {"charges": "+1/0", "above_valence_band_eV": null, "below_conduction_band_eV": null}, {"charges": "0/-1", "above_valence_band_eV": 1.34, "below_conduction_band_eV": 2.89}]}, "ground_state": {"method": "r²SCAN", "program": "our DFT code", "energy_above_hull_meV_per_atom": 14, "magnetic_order": "none"}, "notes_on_the_results": {"notes": ["Charges from +3 to −1 were calculated, in a supercell of 80 atoms whose images lie 9.9 Å apart. There, at one mean-value k-point, away from Γ, VASP relaxed 14 defect structures with PBEsol, and then, with r²SCAN, the best at each charge that the defect held. A relaxation stops, often at its first step in the second functional, once it is predicted to gain under 4 meV more in the first or 8 meV in the second, and that gain is counted. One that runs out of steps may have up to 50 meV left. The size correction (after Kumagai and Oba) uses a static permittivity of 8.9.", "The level (0/−1) lies 1.34 eV above the valence-band top and 2.89 eV below the conduction-band bottom.", "At a charge of −1, it has 2 Al at 1.90 Å and 2 Ga at 1.92 Å, where N had 2 Al at 1.89 Å and 2 Ga at 1.95 Å. At a charge of 0, with one unpaired electron and 48% of the atoms' spin on one C, it has 2 Al at 1.94 to 2.01 Å and 2 Ga at 1.95 to 2.00 Å, where N had 2 Al at 1.89 Å and 2 Ga at 1.95 Å. At a charge of +1, with two unpaired electrons and 42% of the atoms' spin on one C, it has 2 Al at 1.96 to 2.02 Å and 2 Ga at 2.04 Å, where N had 2 Al at 1.89 Å and 2 Ga at 1.95 Å. At a charge of +3, with two unpaired electrons and 41% of the atoms' spin on one C, it has 1 N at 1.40 Å, 1 Al at 2.01 Å and 1 Ga at 2.11 Å, where N had 2 Al at 1.89 Å and 2 Ga at 1.95 Å (of which 1 Ga is now 3.23 Å away and 1 Al is now 2.11 Å away), and lies 1.0 Å off the site, and one N atom has moved 0.8 Å towards the defect's site.", "Where a closed shell's last filled and first empty orbitals lay close in energy and were at least partly localised, our DFT code relaxed it in r²SCAN both without spin and as a triplet. For the charge of +3, where they lay 0.40 eV apart, the triplet was then relaxed in VASP too, and there it lies 0.46 eV lower than the closed shell, and so takes its place. Our DFT code then ran HSE06 on both spins, each held at its own structure in r²SCAN. The higher spin's energy is VASP's for the closed shell plus our DFT code's difference, and its atoms' spins are our DFT code's, by Hirshfeld's partition. In HSE06 the triplet at +3 is 0.45 eV lower than the closed shell, and takes its place. No state with opposed spins and no net moment was sought.", "At a charge of +1, HSE06 leaves a force of 0.7 eV/Å, net of any in the perfect cell, on an atom, so that state might gain up to some tenths of an eV by relaxing.", "Each charge's spin was chosen in PBEsol, unless a triplet was run as above, and at a k-point that splits degenerate levels, so a higher one may be the true one. Only the nearest neighbours are listed, so longer bonds may be left out.", "HSE06 often makes so wide a gap too narrow, by a few tenths of an eV or, in the widest, by over 2 eV, so levels may lie further from one edge or both than is given, and one just inside the true gap may be missed.", "With two or more holes, this defect may have a lower structure than the search found, since the atoms around it can then bond or move in more ways than were tried. So the values that this is likeliest to change aren't given, and the others are for the structures that were found.", "The remaining notes are on the crystal's structure and ground state.", "Another structure of this formula, one from the Materials Project in space group P3m1, lies 6 meV per atom below the crystal."]}, "run_times": {"this_property": ["Our DFT code, r²SCAN single point (8 atoms, 5×5×5 k-mesh): 5 s on 4 vCPUs (AMD EPYC).", "Our DFT code, HSE06 single point with band energies (8 atoms, 75 k-points, bands at 1 k-point): 14 s on 16 vCPUs (AMD EPYC).", "Our DFT code, r²SCAN single point with band energies (8 atoms, 245 k-points, bands at 4 k-points): 5 s on 4 vCPUs (AMD EPYC).", "Our DFT code, r²SCAN DFPT Γ-point phonons, permittivity and Born charges with their ground state (8 atoms, 5×5×5 k-mesh, further k-points of its own for the field's response): 22 s on 4 vCPUs (AMD EPYC).", "pydefect, finite-size charge corrections, 31 runs: 2 to 5 s each on 4 vCPUs, summing to 87 s.", "Our DFT code, r²SCAN relaxation of a supercell's atoms, to compare its spins, 2 runs (80 atoms, 1 k-point): 84 s (3 steps) and 3.2 min (spin-polarised, 4 steps) on 4 vCPUs (Intel Xeon).", "Our DFT code, HSE06 single point of a supercell, to compare its spins, 2 runs (80 atoms, 1 k-point): 4.8 min and 7.0 min (spin-polarised) on 4 vCPUs (Intel Xeon).", "Its runs, timed or not, include those on the perfect crystal, and the semilocal search for the defect's structures."]}}